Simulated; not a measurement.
{"formula": "HfRh3", "space_group": "Pm-3m", "property": "relaxed structure and ground state", "method": {"name": "r²SCAN", "program": "VASP 6.6.1", "in_general": "The crystal is relaxed with density functional theory in VASP, a plane-wave PAW code, using r²SCAN, a meta-GGA functional, with spin. DFT starts from a learned potential's guess (PET-MAD or PET-OMat) where that lies near the starting structure, and from the starting structure too where the guess goes far. A few collinear magnetic orders are tried wherever a moment survives, and the relaxation keeps the starting symmetry unless such an order lowers it. All this is at 0 K, for perfectly ordered crystals, without zero-point energy, spin–orbit coupling, a Hubbard U or long-range dispersion forces. VASP gives the energies, forces and stresses, and our own optimiser moves the atoms and the cell, with the stress corrected for the finite cutoff.", "caveats": ["In tests, the formation energies of hafnium's oxides and nitrides differed by up to 0.07 eV per atom between programs that used the same functional."]}, "values": {"volume_Å3_per_atom": 14.97, "density_g_per_cm3": 13.51, "formation_energy_eV_per_atom": -0.796, "cohesive_energy_eV_per_atom": 6.47, "band_gap_eV": 0.0, "magnetic_order": "none"}, "structure": {"cell": {"a": 3.912}, "sites": [["Hf", "1a", 0, 0, 0], ["Rh", "3c", 0, 0.5, 0.5]], "relaxed_in": "r²SCAN", "starting_structure": "a measured one from the Crystallography Open Database", "before_relaxation": {"space_group": "Pm-3m", "cell": {"a": 3.911}, "sites": [["Hf", "1a", 0, 0, 0], ["Rh", "3c", 0, 0.5, 0.5]]}}, "measured": ["Measured at an unlisted temperature: a = 3.911 Å (Transactions of the American Institute of Mining, Metallurgical and Petroleum Engineers 215, 976, 1959; COD 1537856). The relaxed volume is 0.1% larger."], "notes_on_the_results": {"notes": ["Relaxed HfRh₃: space group Pm-3m, 4 atoms in the primitive cell, 14.97 Å³ per atom, 13.51 g/cm³", "Neighbours: Hf has 12 Rh at 2.77 Å [cuboctahedron]. Rh has 4 Hf at 2.77 Å and 8 Rh at 2.77 Å [cuboctahedron]. The shortest Hf–Hf distance is 3.91 Å.", "Formation energy: −0.796 eV per atom, from hcp Hf (space group P6_3/mmc) and fcc Rh (space group Fm-3m).", "Magnetism: no moments. No lower state came from starting with parallel spins.", "Band gap (r²SCAN): none, so it is a metal. The density of states at the Fermi level, averaged over about 0.1 eV, is 0.79 per eV per atom."]}, "run_times": {"this_calculation": ["VASP, r²SCAN single point, 3 runs (4 atoms, light settings): from 34 s (500 k-points) to 63 s (500 k-points, spin-polarised) on 4 vCPUs (AMD EPYC), summing to 2.6 min.", "The learned potential PET-OMat, finite-difference Hessian to precondition DFT's relaxation, 2 runs (4 atoms): 7 to 8 s each on 4 vCPUs (AMD EPYC).", "VASP, r²SCAN relaxation (4 atoms, 500 k-points, 2 steps): 57 s on 4 vCPUs (Intel Xeon).", "VASP, r²SCAN relaxation (4 atoms, 2,048 k-points, 2 steps): 71 s on 16 vCPUs (Intel Xeon).", "VASP, r²SCAN single point with band energies (4 atoms, 686 k-points, bands at 85 k-points): 68 s on 4 vCPUs (AMD EPYC).", "Together these used 39 vCPU-minutes."]}}